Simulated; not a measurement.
{"material": "amorphous Zr₀.₈Ta₀.₂O₂.₁ on Si", "family": "amorphous insulators on silicon, germanium and other cubic channels", "design": {"channel": "Si", "host": "Zr", "guest": "Ta", "share": 0.2, "nitrogen": 0}, "what": "band alignment of amorphous Zr₀.₈Ta₀.₂O₂.₁ and Si(001), as the mean of 10 stacks", "method": "A stack is periodic, with two abrupt interfaces on Si(001), and has no native oxide, interlayer, hydrogen or fixed charge. The insulator has just enough extra anions to take the electrons of the faces' cut bonds. The insulator was melted and quenched between the faces by the learned potential PET-MAD, with every mass set to 25 u, under restraints that keep the channel whole, its back bonds free of anions, the anions apart and the film unpolarised. Then r²SCAN relaxed it for up to about eight steps at one k-point, with the channel's inner planes held, and lined up the two sides by the potentials at their atoms. The insulator's edges are medians over 6 cells of the glass alone, which PET-MAD quenched and r²SCAN relaxed. They are from PBE0 with 1/ε∞ of exact exchange, in one snapshot of PET-MAD's zero-point and 300 K vibrations. The channel's edges are HSE06's at r²SCAN's lattice, with the valence edge raised as spin–orbit coupling raises r²SCAN's. The code is our DFT code, but for the channel's lattice and spin–orbit shift and the glass's ε∞, which are VASP's. The optical permittivity is from r²SCAN in VASP.", "check_against_measurements": {"summary": "This method failed its check, against internal photoemission from one group on 12 channels and photoemission from seven groups on silicon. Between channels, a change in the insulator's conduction edge over the channel's valence edge was 0.68 eV off (root mean square), where 0.5 was allowed and predicting no change gives 0.70. A change of insulator was 0.69 eV off for electrons, against 0.64, and 0.87 for holes, against 0.92. Without silica, both were about twice as far off as predicting no change. Against internal photoemission, the conduction edges of insulators other than silica lay 0.5 eV too low on silicon, on average, and 0.5 eV too high on germanium. Barriers for holes were 0.7 eV too high on average, and Al₂O₃'s and HfO₂'s on silicon 0.9 to 2.3 eV too high. Nine of the alloy channels weren't compared, SiGe among them. The channel's gap, which the barrier for electrons subtracts, is unchecked, as are the density, the permittivity and the bonds.", "properties": {}}, "caveats": ["The potential feels no long-range field, and it sets where the ions near the interface end up, and so the interface's dipole. Melting eight pairs again in r²SCAN moved their mean barriers by up to 0.7 eV, and the standard errors leave that out.", "A stack has a gap if r²SCAN gives it over 0.3 eV at its one k-point. The others are averaged in, and the mean is unsound if they are the majority.", "By our own rule, a cell is partly crystallised if its cations' strongest Bragg peak is over half a perfect crystal's. Glassy ones have 0.15 to 0.4 of it, and some lie between.", "The hybrid's gaps of these glasses can miss those of real films by about 2 eV either way. Silica's is 9.9 eV against a measured 8.9 (Afanas'ev and Stesmans, 2000)."], "why_null": "On silicon, melts by this potential put the conduction edges of Al₂O₃, AlN and ZrO₂ 0.9 to 1.7 eV below those from internal photoemission, so such melts' barriers are left null where the cations are mostly Al or mostly Zr.", "against_photoemission": "This very pair wasn't compared. In the check's ZrO₂ on Si, the insulator's conduction edge over the channel's valence edge is 0.57 eV below the median of 3 series of measurements (whose values span 1.0 eV), and the barrier for holes is 0.30 eV above the median of 3 series of measurements (whose values span 0.6 eV). This design may miss by another amount.", "percent_of_stacks_with_a_gap": 100.0, "channel_gap_ev": 1.117, "values": {"electron_barrier_ev": null, "hole_barrier_ev": null, "insulator_gap_ev": 5.548, "density_g_cm3": 5.717, "optical_permittivity": 4.377}, "standard_errors_of_sampling": {"electron_barrier_ev": null, "hole_barrier_ev": null, "insulator_gap_ev": 0.116, "density_g_cm3": 0.046, "optical_permittivity": 0.037}, "standard_deviation_between_stacks_ev": 0.276, "with_the_glass_edges_from": {"r2scan": {"electron_barrier_ev": null, "hole_barrier_ev": null}, "hse06": {"electron_barrier_ev": null, "hole_barrier_ev": null}, "dielectric_dependent_pbe0_at_rest": {"electron_barrier_ev": null, "hole_barrier_ev": null}}, "partly_crystallised_but_counted_with_the_rest": {"stacks": "0 of 10", "cells_of_the_glass": "0 of 6"}, "definitions": "The barrier for holes is the channel's valence edge less the insulator's, and that for electrons is the insulator's conduction edge less the channel's. By our own rule, the glass's valence edge passes over one filled level for every 20 anions, which in oxides usually puts it 0.2 to 0.7 eV under the highest, and with nitrogen can put it further. Its conduction edge passes over up to as many empty levels that are spread over fewer than ten atoms.", "run_times": ["r²SCAN and HSE06 on the channel's crystal in our DFT code (8 atoms): 26 s on 16 vCPUs (Intel Xeon).", "melt, quench and vibrations of the glass with PET-MAD, 6 runs (93 atoms): 1,764 to 1,951 s each on 4 vCPUs (AMD EPYC).", "r²SCAN relaxation of the glass in our DFT code, 6 runs (93 atoms): 109 to 373 s each on 16 vCPUs (AMD EPYC, Intel Xeon).", "levels of the glass in our DFT code, once with HSE06 and twice with dielectric-dependent PBE0, 6 runs (93 atoms): 173 to 375 s each on 16 vCPUs (AMD EPYC).", "melt and quench of the insulator on the channel with PET-MAD, 10 runs (228 atoms): 620 to 1,123 s each on 16 vCPUs (AMD EPYC, Intel Xeon).", "r²SCAN relaxation of the stack in our DFT code, 10 runs (228 atoms): 136 to 507 s each on 16 vCPUs (AMD EPYC, Intel Xeon)."]}